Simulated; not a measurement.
{"material": "amorphous As₃₃Se₄₃S₂₄", "family": "selector and phase-change alloys", "design": {"base": "Se", "second": "As", "second_percent": 33, "third": "S", "third_percent": 24, "fourth": null, "fourth_percent": 0}, "nominal_atomic_percent": {"As": 33.0, "S": 24.0, "Se": 43.0}, "method": "One cell of this glass, which learned potentials quenched from the melt and DFT then relaxed. One cell's values scatter about the glass's. The melts were cooled under a load, which was chosen to bring six trial glasses near their measured densities. So fast a quench leaves more disorder than a real glass has, and the composition may really crystallise or unmix. VASP then calculated the cells in r²SCAN+rVV10 at one k-point, without spin. A cell counts as relaxed if no force is over 0.15 eV/Å. A learned potential proposes how the ions follow a strain or a field, and directions in which it slides are pinned. That can leave one cell's modulus a fifth too high. The moduli are Voigt's averages, an upper bound. Neighbours are counted within 0.4 Å of the sum of their covalent radii but not across four-membered rings, and their means are over the atoms. The mean bond length averages each kind of bond's median. The formation energy is from the elements' crystals and molecules, whose runs had their own cutoff and k-meshes, with no correction. The electrons' responses are plain r²SCAN's. The spectrum is of independent electrons on a finer mesh, with the empty bands raised by HSE06's shift. Tauc's line is fitted where α is 100,000 to 400,000 per cm. The index is at 1550 nm, from that spectrum alone. The index leaves out the defects' absorption, below the Tauc gap or under 0.25 eV in r²SCAN. A nearly gapless cell's index can be a fifth from the others'.", "check_against_measurements": {"summary": "Against measurements on chalcogenide films and glasses, this method's mean error, and its root-mean-square error in a change, were: density 3% low and 4% (32 cases, and 1 with no value); Young's modulus 14% low and 20% (32 cases); index 7% high and 11% (18 cases); dielectric constant κ 4% high and 24% (8 cases, and 2 with no value); Tauc gap 22% low and 29% (27 cases). Over amorphous materials of all sorts, they were 1% high and 2% for 50 bond lengths, and 1% high and 13% for 53 coordination numbers. Between like materials the Tauc gap did no better than predicting no change. There were too few cases to judge dielectric constant κ. No formation energy or thermal conductivity was compared.", "properties": {"density": {"bar": "met", "least_change_taken_as_resolved": "10%"}, "Young's modulus": {"bar": "missed, with an error in a change of 20%, against a bar of 13% and 44% for predicting no change", "least_change_taken_as_resolved": "22%"}, "refractive index": {"bar": "missed, with an error in a change of 11%, against a bar of 3.5% and 22% for predicting no change", "least_change_taken_as_resolved": "13%"}, "mean bond length": {"bar": "missed, with an error in a change of 2.7% among films, against a bar of 2% and 22% for predicting no change", "least_change_taken_as_resolved": "4%"}, "mean coordination number": {"bar": "missed, with an error in a change of 13% (15% among films), against a bar of 10% and 69% for predicting no change", "least_change_taken_as_resolved": "17%"}}, "failed": {"Tauc gap, between like materials": "an error in a change of 29%, against a bar of 9% and 24% for predicting no change"}}, "atoms_in_the_cell": {"As": 32, "S": 23, "Se": 42}, "density_g_per_cm3": 3.932, "youngs_modulus_gpa": 12.454, "mean_coordination": 2.33, "mean_bond_length_angstrom": 2.357, "formation_energy_ev_per_atom": -0.029, "bulk_modulus_gpa": 12.014, "shear_modulus_gpa": 4.692, "failures": [], "structure_from_the_learned_potential": {"cubic_cell_side_angstrom": 13.913, "positions_angstrom": {"As": [[7.417, 10.425, 11.295], [10.38, 4.725, 1.198], [4.937, 13.278, 11.589], [10.284, 4.126, 11.869], [4.717, 2.944, 12.101], [1.799, 4.059, 0.243], [7.792, 0.71, 0.059], [2.693, 8.746, 1.704], [7.364, 2.817, 4.719], [8.116, 8.248, 8.404], [10.872, 3.037, 4.88], [12.681, 9.121, 0.544], [12.593, 12.579, 10.457], [1.661, 10.148, 4.698], [8.109, 10.33, 3.189], [8.123, 12.823, 9.493], [4.981, 6.418, 0.289], [10.405, 12.594, 13.889], [4.706, 10.558, 3.129], [12.904, 6.172, 10.291], [12.852, 5.658, 3.625], [6.271, 5.481, 6.986], [0.267, 13.223, 4.534], [4.538, 3.504, 2.472], [11.293, 10.06, 5.078], [13.572, 11.247, 7.364], [8.488, 0.979, 6.816], [5.14, 12.845, 8.256], [0.28, 2.688, 5.626], [7.415, 3.307, 9.923], [9.636, 8.464, 13.328], [11.161, 7.159, 7.613]], "S": [[6.258, 7.725, 7.189], [6.361, 8.153, 0.738], [9.179, 13.769, 12.384], [13.882, 10.929, 9.607], [10.911, 12.162, 4.101], [11.362, 10.666, 7.232], [3.818, 9.513, 4.962], [2.937, 4.721, 12.375], [2.403, 0.249, 7.023], [3.982, 5.415, 6.456], [9.295, 10.994, 10.16], [11.046, 5.313, 4.934], [9.122, 6.245, 8.155], [9.172, 2.728, 3.377], [11.514, 9.495, 12.55], [11.158, 5.753, 13.2], [9.172, 13.483, 1.624], [7.054, 11.812, 7.697], [11.955, 13.513, 5.199], [12.288, 0.082, 13.61], [6.69, 1.54, 7.905], [6.453, 11.598, 4.136], [3.063, 6.898, 7.412]], "Se": [[8.092, 4.977, 11.729], [9.971, 0.008, 8.508], [5.95, 1.67, 3.06], [2.751, 6.232, 9.588], [0.927, 4.813, 4.72], [9.684, 3.121, 6.963], [3.612, 10.908, 8.236], [0.803, 1.482, 3.626], [7.009, 8.164, 2.89], [4.273, 13.476, 6.071], [0.834, 8.428, 3.17], [0.702, 3.445, 10.721], [6.887, 1.543, 11.434], [5.141, 4.049, 9.945], [3.225, 2.155, 0.946], [12.468, 3.859, 2.077], [11.584, 8.148, 9.761], [12.564, 5.273, 8.075], [1.767, 8.529, 13.399], [3.475, 6.522, 2.161], [5.815, 13.077, 13.861], [13.622, 12.534, 12.685], [6.825, 5.182, 4.624], [0.946, 7.612, 10.015], [8.269, 10.457, 13.564], [0.012, 2.918, 12.939], [13.876, 7.084, 13.802], [0.634, 9.134, 6.644], [3.108, 11.633, 11.888], [12.89, 2.298, 9.603], [0.038, 0.245, 9.244], [3.417, 12.662, 3.041], [1.769, 12.218, 1.438], [6.219, 4.48, 1.003], [10.162, 2.695, 13.849], [7.403, 8.063, 10.776], [2.326, 2.452, 7.005], [3.267, 1.098, 11.469], [13.55, 12.018, 2.55], [3.963, 10.062, 10.378], [8.972, 9.418, 5.268], [10.659, 8.353, 1.667]]}}, "structure_relaxed_by_dft": {"cubic_cell_side_angstrom": 13.966, "positions_angstrom": {"As": [[7.538, 10.343, 11.167], [10.405, 4.679, 1.342], [4.899, 13.497, 11.583], [10.268, 3.82, 12.14], [4.667, 3.155, 12.2], [1.849, 3.848, 0.402], [7.495, 0.59, 0.025], [2.741, 8.705, 1.906], [7.283, 2.778, 4.914], [8.094, 8.344, 8.222], [10.885, 3.025, 5.068], [12.65, 8.878, 0.737], [12.658, 12.942, 10.477], [1.689, 10.301, 4.788], [8.113, 10.124, 3.338], [8.266, 12.645, 9.466], [5.125, 6.447, 0.51], [10.244, 12.684, 13.876], [4.795, 10.761, 3.297], [12.841, 6.397, 10.418], [12.896, 5.569, 3.757], [6.13, 5.642, 6.935], [13.843, 13.26, 4.169], [4.555, 3.382, 2.571], [11.543, 10.092, 4.963], [13.718, 11.557, 7.403], [8.668, 0.954, 6.996], [5.258, 12.532, 8.253], [0.42, 2.496, 5.65], [7.405, 4.268, 9.947], [9.759, 8.248, 13.197], [11.206, 7.326, 7.602]], "S": [[6.302, 7.887, 6.874], [6.54, 8.062, 1.185], [8.933, 13.781, 12.365], [13.641, 11.079, 9.635], [11.064, 11.755, 3.31], [11.473, 11.235, 6.868], [3.85, 9.712, 5.143], [3.064, 4.741, 12.656], [2.608, 0.116, 6.941], [3.829, 5.58, 6.518], [9.497, 10.878, 10.099], [11.087, 5.298, 5.09], [9.15, 6.362, 7.948], [9.148, 2.64, 3.637], [11.708, 9.329, 12.693], [11.263, 5.473, 13.331], [8.798, 13.457, 1.541], [7.275, 11.737, 7.59], [11.555, 13.596, 4.009], [12.071, 0.174, 13.613], [6.81, 1.434, 8.304], [6.648, 11.645, 4.268], [2.995, 7.103, 7.498]], "Se": [[8.081, 4.867, 12.161], [10.105, 13.962, 8.632], [6.015, 1.579, 3.19], [2.671, 6.575, 9.725], [0.914, 4.713, 4.855], [9.748, 3.099, 7.202], [3.813, 10.591, 8.212], [0.863, 1.396, 3.535], [6.629, 8.187, 3.412], [4.6, 13.52, 6.132], [0.948, 8.377, 3.455], [0.697, 3.661, 10.843], [7.521, 1.887, 10.339], [5.056, 4.531, 10.173], [3.426, 2.031, 0.879], [12.44, 3.728, 2.278], [11.444, 8.299, 9.797], [12.567, 5.432, 8.203], [1.674, 8.537, 13.7], [3.489, 6.458, 2.289], [5.556, 13.027, 13.885], [13.496, 12.679, 12.758], [6.697, 5.099, 4.624], [0.788, 7.869, 10.107], [8.263, 10.181, 13.42], [0.121, 2.798, 13.015], [0.038, 6.911, 0.105], [0.619, 9.382, 6.771], [2.944, 12.068, 11.554], [13.124, 2.473, 9.555], [0.242, 0.401, 9.292], [3.482, 12.829, 3.327], [2.225, 12.626, 1.344], [6.256, 4.419, 1.214], [10.032, 2.554, 0.224], [7.164, 8.045, 10.464], [2.528, 2.33, 6.928], [3.322, 1.372, 11.288], [0.096, 11.947, 2.121], [3.929, 10.213, 10.538], [9.296, 9.223, 5.237], [10.48, 8.075, 1.575]]}}, "run_times": ["melt and quench on a learned NEP in LAMMPS, and an anneal on PET-MAD-S 1.6, 6 runs (97 to 103 atoms): 788 to 1,742 s each on 4 vCPUs (AMD EPYC, Intel Xeon).", "r²SCAN+rVV10 relaxation in VASP, 6 runs (97 to 103 atoms): 522 to 2,238 s each on 16 vCPUs (AMD EPYC, Intel Xeon).", "r²SCAN response to a field in VASP, 4 runs (97 to 103 atoms): 1,265 to 3,731 s each on 16 vCPUs (AMD EPYC, Intel Xeon).", "r²SCAN+rVV10 force constants in VASP, 4 runs (97 to 103 atoms): 603 to 763 s each on 16 vCPUs (AMD EPYC, Intel Xeon).", "r²SCAN+rVV10 elastic constants in VASP, 6 runs (97 to 103 atoms): 690 to 1,670 s each on 16 vCPUs (AMD EPYC, Intel Xeon).", "HSE06 levels in VASP, 4 runs (97 to 103 atoms): 146 to 267 s each on 16 vCPUs (AMD EPYC).", "r²SCAN optical spectrum in VASP, 4 runs (97 to 103 atoms): 422 to 827 s each on 16 vCPUs (AMD EPYC, Intel Xeon)."]}